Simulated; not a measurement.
{"formula": "CsAu2F7", "space_group": "C2/c", "property": "Seebeck coefficient against doping and temperature", "of": {"carriers": "electrons"}, "method": {"name": "Boltzmann equation at a constant relaxation time, on r²SCAN's bands with spin–orbit coupling", "program": "The DFT code and BoltzTraP2 26.3.1", "known_error": "In our only tests with gaps over 1 eV in r²SCAN, on three oxides and TiCoSb, whose gaps reach 2.2 eV, it fell short of all 14 measured coefficients, typically by a third."}, "notes": ["BoltzTraP2 interpolated the bands from 171 k-points that symmetry leaves distinct, and misses further points near the edges by about 4 meV.", "Each mass is that of one parabolic band with as many electrons and the same conductivity or Seebeck coefficient.", "While one sign of carrier conducts, the coefficient depends on how the relaxation time changes with energy, and not on its length. The second set of values has scattering in proportion to the density of states, which in doped crystals missed measurements by more, nearly always falling short, and sometimes had the wrong sign.", "The highest power factor is sought among the dopings of 10¹⁷ to 10²¹ per cm³ that give the coefficient the carriers' own sign, and leave the Fermi level within 0.5 eV of the gap.", "Doping only moves the Fermi level in the static crystal's bands, which is crude at 10²¹ per cm³. Phonon drag and polarons are left out, and whether the crystal can be so doped or so heated isn't calculated.", "The remaining notes are on the crystal's structure and ground state.", "In our tests on compounds of Rh, Ir, Pd, Pt or Au with oxygen or a halogen, the gap in r²SCAN was typically 30 to 50% narrower than HSE06's, which may itself be too wide.", "With spin–orbit coupling a gap in r²SCAN is usually too narrow, so it needn't be nearer the real one than the gap without."], "caution": "Some of these results are doubtful; see the notes after them.", "values": {"net_doping_per_cm3": [1e+18, 1e+19, 1e+20, 1e+21], "seebeck_coefficient_microvolt_per_K": {"300 K": [-739, -540, -341, -136], "600 K": [-773, -574, -376, -173], "900 K": [-788, -589, -390, -187]}, "seebeck_coefficient_with_scattering_by_density_of_states_microvolt_per_K": {"300 K": [-724, -526, -327, -127], "600 K": [-769, -571, -372, -171], "900 K": [-787, -589, -390, -187]}, "seebeck_coefficient_by_axis_microvolt_per_K": {"best conducting": {"300 K": [-738, -539, -340, -134], "600 K": [-772, -574, -375, -172], "900 K": [-788, -589, -390, -187]}, "second": {"300 K": [-743, -545, -346, -148], "600 K": [-778, -579, -380, -177], "900 K": [-788, -590, -391, -186]}, "third": {"300 K": [-777, -579, -379, -166], "600 K": [-783, -584, -385, -177], "900 K": [-789, -590, -391, -185]}}, "conductivity_over_relaxation_time_1e18_per_ohm_m_s": {"300 K": [0.007, 0.07, 0.69, 6.1], "600 K": [0.0044, 0.044, 0.44, 3.9], "900 K": [0.0032, 0.032, 0.32, 2.9]}, "conductivity_over_relaxation_time_by_axis_1e18_per_ohm_m_s": {"best conducting": {"300 K": [0.019, 0.19, 1.9, 17], "600 K": [0.012, 0.12, 1.2, 11], "900 K": [0.0088, 0.088, 0.87, 7.9]}, "second": {"300 K": [0.0011, 0.011, 0.11, 0.95], "600 K": [0.00072, 0.0072, 0.071, 0.64], "900 K": [0.00053, 0.0053, 0.052, 0.47]}, "third": {"300 K": [0.00047, 0.0047, 0.048, 0.49], "600 K": [0.00036, 0.0036, 0.036, 0.33], "900 K": [0.00027, 0.0027, 0.026, 0.24]}}, "fermi_level_above_the_conduction_band_bottom_eV": {"300 K": [-0.18, -0.12, -0.06, 0.01], "600 K": [-0.4, -0.28, -0.16, -0.03], "900 K": [-0.63, -0.45, -0.27, -0.08]}, "conductivity_mass_in_electron_masses": {"300 K": [4.0, 4.0, 4.1, 4.6], "600 K": [6.4, 6.4, 6.4, 7.2], "900 K": [8.8, 8.8, 8.9, 9.8]}, "seebeck_mass_in_electron_masses": {"300 K": [6.7, 6.7, 6.6, 5.3], "600 K": [4.4, 4.4, 4.3, 3.8], "900 K": [3.3, 3.3, 3.2, 2.9]}, "highest_power_factor_over_relaxation_time_1e10_W_per_m_K2_s": {"300 K": 13, "600 K": 12, "900 K": 10}, "doping_at_that_power_factor_per_cm3": {"300 K": 5e+20, "600 K": 7e+20, "900 K": 9e+20}, "seebeck_coefficient_at_that_power_factor_microvolt_per_K": {"300 K": -192, "600 K": -200, "900 K": -201}, "gap_of_these_bands_eV": 2.27}, "structure": {"cell": {"a": 11.452, "b": 10.803, "c": 7.464, "beta": 125.14}, "sites": [["Cs", "4e", 0, 0.193, 0.25], ["Au", "8f", 0.1868, 0.3999, 0.8533], ["F", "4e", 0, 0.6805, 0.25], ["F", "8f", 0.1322, 0.0333, 0.0486], ["F", "8f", 0.1421, 0.453, 0.4478], ["F", "8f", 0.2328, 0.2509, 0.7628]], "relaxed_in": "r²SCAN", "starting_structure": "a calculated one from the Materials Project"}, "ground_state": {"method": "r²SCAN", "program": "dft", "energy_above_hull_meV_per_atom": 0, "magnetic_order": "none"}, "notes_on_the_results": {"notes": ["The bands have a gap of 2.27 eV, against a gap of 2.40 eV without spin–orbit coupling.", "Within 0.3 eV of their bottom, the conduction bands have minima at the zone-boundary point k = (0.5, 0.5, 0) (one valley). Here k is in the reciprocal axes of the conventional cell. Valleys with a barrier of under 15 meV between them count as one.", "The values without an axis are for grains of all orientations side by side. In so low a symmetry the axes are the conductivity's principal ones, which are found anew at each doping and temperature. It can conduct under 5% as well along the third as it does at best, so the coefficient there is of little use."]}, "run_times": {"this_property": ["r²SCAN+SOC single point with band energies, 3 runs (20 atoms, 3×3×3 k-mesh): from 16 s (bands at 21 k-points) to 1.8 min (bands at 157 k-points) on 16 vCPUs, summing to 2.9 min.", "BoltzTraP2, band interpolation and Boltzmann transport (20 atoms, 16 bands, 171 irreducible k-points): 5 s on 4 vCPUs (AMD EPYC).", "BoltzTraP2, band interpolation and search for valleys (20 atoms, 16 bands, 171 irreducible k-points): 2 s on 4 vCPUs (AMD EPYC).", "Together these used 46 vCPU-minutes."]}}